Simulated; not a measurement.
{"formula": "Zr3O3N2", "space_group": "Cmcm", "property": "Bader charges", "method": {"name": "r²SCAN, with Bader's analysis of the density", "program": "our DFT code", "known_error": "In our tests on over 100 crystals, our DFT code's and VASP's mean charges of an element differed by 0.01 e in the median, and by about 0.3 e at most, in perchlorates, where our DFT code's match a calculation with all the electrons."}, "notes": ["Sites are numbered by element in the order of the structure's list, and are given only where an element's atoms differ by 0.05 e or more.", "A Bader charge is not an oxidation state: in a salt it's usually smaller, and in an alloy it also counts how the atoms share the space.", "Our own script averages the atoms' charges, and gives any maximum of the density on a bond between two like atoms of a non-metal or metalloid to those atoms.", "The remaining notes are on the crystal's structure and ground state.", "The gap in r²SCAN is typically 20 to 30% too narrow, by our tests."], "values": {"mean_charges_e": {"Zr": 2.54, "O": -1.37, "N": -1.75}, "charges_of_unlike_sites_e": {"Zr1": 2.59, "Zr2": 2.51}, "mean_basin_volumes_Å3": {"Zr": 10.9, "O": 16.5, "N": 16.2}}, "structure": {"cell": {"a": 4.048, "b": 10.643, "c": 10.646}, "sites": [["Zr", "4c", 0, 0.1909, 0.25], ["Zr", "8f", 0, 0.1434, 0.5577], ["O", "4c", 0, 0.753, 0.25], ["O", "8f", 0, 0.0436, 0.1156], ["N", "8f", 0, 0.2987, 0.0789]], "relaxed_in": "r²SCAN", "starting_structure": "a calculated one from the Materials Project"}, "ground_state": {"method": "r²SCAN", "program": "our DFT code", "energy_above_hull_meV_per_atom": 7, "magnetic_order": "none"}, "run_times": {"this_property": ["Our DFT code, r²SCAN single point with Bader charges (16 atoms, 180 k-points): 26 s on 4 vCPUs (AMD EPYC)."]}}